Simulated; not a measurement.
{"formula": "Zr2Co3", "space_group": "Fdd2", "property": "relaxed structure and formation energy", "method": {"name": "r²SCAN", "program": "dft", "known_error": "On magnetic metals in our tests, it missed measured formation enthalpies by 0.08 eV per atom and volumes by 2% on average. Its competing phases and elements may have used any of our builds. Put on one zero, their energies agreed within 0.13 meV per atom in nine of ten, but about one magnetic run in fifty ended in another state."}, "notes": ["A learned potential took the relaxation's first steps, and DFT finished it. No distortion of lower symmetry was looked for, except any that an order of spins or orbitals brings, so the crystal may be unstable against one.", "The hull is built from a list of measured and predicted phases of these elements, in the same method. Most of those were relaxed by a learned potential and then loosely by DFT, which in a few left the potential's cell as it was.", "In our tests the cohesive energies of 22 transition metals missed by 0.4 eV per atom on average, and a compound carries its elements' errors in proportion.", "The states at the Fermi level are averaged over about 0.1 eV.", "A label such as Co1 counts that element's sites, in the structure's order.", "The formation energy is relative to ω-Zr (lower in r²SCAN than its usual form) and ferromagnetic fcc Co (lower in r²SCAN than its usual form).", "Our list of phases has no other structure of this formula, so none was compared.", "r²SCAN puts the magnetic metals Cr, Fe and Co too low in energy beside many of their compounds, so one that has been made can seem unstable, most of all where that element is among its competing phases. In our tests, the formation energies of CoSb, Co₂P, Zr₂Co, HfCo₂, FeGe, FeSi and Cr₃Si lay about 0.1 to 0.2 eV per atom above measured ones, but those of Pt's alloys with Cr or Fe (CrPt₃, FePt, FePt₃ and Fe₃Pt) lay about as far below.", "r²SCAN can give a metal moments that are too large, or that the real one lacks, and can choose the wrong order."], "caution": "Some of these results are doubtful; see the notes after them.", "structure": {"cell": {"a": 9.101, "b": 13.312, "c": 5.035}, "sites": [["Zr", "16b", 0.0852, 0.2005, 0], ["Co", "8a", 0, 0, 0.2226], ["Co", "16b", 0.0761, 0.1283, 0.5085]], "relaxed_in": "r²SCAN", "before_relaxation": {"source": "a calculated one from the Alexandria database", "space_group": "Fdd2", "cell": {"a": 8.793, "b": 13.647, "c": 5.018}, "sites": [["Zr", "16b", 0.083, 0.2018, 0], ["Co", "8a", 0, 0, 0.201], ["Co", "16b", 0.0708, 0.1239, 0.4949]]}}, "values": {"formation_energy_eV_per_atom": -0.156, "energy_above_hull_meV_per_atom": 120, "cohesive_energy_eV_per_atom": 5.27, "band_gap_eV": 0.0, "states_at_fermi_level_per_eV_per_atom": 0.87, "unenhanced_sommerfeld_coefficient_mJ_per_K2_per_mol_of_atoms": 2.06, "density_g_per_cm3": 7.82, "volume_Å3_per_atom": 15.25, "magnetic_order": "antiferromagnetic", "kind_of_order_is_decided_in_this_method": true, "net_moment_μB_per_formula_unit": 0.0, "dimensions_of_bonding": 3, "is_polar": true, "nearest_neighbours_Å": {"Co–Co": 2.27, "Zr–Co": 2.66}, "neighbours": {"Zr": "10 Co at 2.66 to 3.12 Å and 7 Zr at 3.24 to 3.63 Å", "Co1": "4 Co (2 at 2.27 and 2 at 2.34 Å) and 8 Zr (2 at 2.89, 2 at 3.00 and 4 at 3.12 Å) [icosahedron]", "Co2": "4 Co (1 at 2.27, 1 at 2.34 and 2 at 2.60 Å) and 6 Zr at 2.66 to 2.89 Å"}, "lowest_mixture_of_other_formulas": [{"formula": "ZrCo", "space_group": "Pm-3m", "share_of_atoms": 0.659, "formation_energy_eV_per_atom": -0.318, "structure_is_from": "the Materials Project"}, {"formula": "Zr6Co23", "space_group": "Fm-3m", "share_of_atoms": 0.341, "formation_energy_eV_per_atom": -0.195, "structure_is_from": "the Materials Project"}], "energy_above_that_mixture_meV_per_atom": 120}, "notes_on_the_results": {"notes": ["A non-collinear magnetic order, of which none was calculated, is likely to be lower.", "In its magnetic order, a distortion strains the crystal by up to 0.5% and shifts atoms by up to 0.05 Å, which is averaged out in the structure that is given."]}, "run_times": {"relaxation_and_ground_state": ["The learned potential PET-OMat, first guess at the structure, which DFT may not use (10 atoms): 7 s on 4 vCPUs (AMD EPYC).", "r²SCAN single point, 4 runs (10 atoms): from 38 s (75 k-points, spin-polarised) to 97 s (324 k-points, spin-polarised, light settings) on 4 vCPUs (Intel Xeon), summing to 4.2 min.", "r²SCAN single point, 21 runs (spin-polarised): from 18 s (10 atoms, 324 k-points, light settings) to 3.6 min (20 atoms, 192 k-points, light settings) on 16 vCPUs, summing to 24 min.", "r²SCAN relaxation, 3 runs (spin-polarised): from 20 s (10 atoms, 240 k-points, 8 steps) to 3.5 min (20 atoms, 140 k-points, 6 steps) on 16 vCPUs, summing to 6.4 min.", "r²SCAN single point (10 atoms, 324 k-points, spin-polarised, light settings): 91 s on 16 vCPUs (AMD EPYC).", "r²SCAN single point with band energies, 2 runs (20 atoms, 324 k-points, spin-polarised): 2.3 min (bands at 206 k-points) and 8.0 min (bands at 207 k-points) on 16 vCPUs.", "Together these used 11 vCPU-hours."]}}